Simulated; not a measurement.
{"formula": "AcCO", "space_group": "C2/m", "property": "refractive index and optical absorption", "method": {"name": "r²SCAN by independent particles, moved to HSE06's gap, without excitons, local fields, phonons or spin–orbit coupling", "program": "dft", "known_error": "In our tests on 54 crystals with direct gaps over 1.2 eV, it missed the refractive index measured below the gap by 3% on average, while Abbe numbers were about a quarter too high, and absorption near the edge was often only half the measured."}, "notes": ["Local fields, which are strong in a molecule or a molecular ion, would lower the index most along its bonds, and can halve the birefringence, though they hardly changed a carbonate's.", "Coordinates of k are in the reciprocal axes of the conventional cell.", "The remaining notes are on the crystal's structure and ground state.", "The gap in r²SCAN is typically 20 to 30% too narrow, by our tests."], "values": {"refractive_index_at_long_wavelengths": 1.99, "electronic_permittivity": 3.98, "refractive_index_at_589_nm": 2.04, "refractive_index_at_589_nm_by_polarisation": {"along b": 1.97, "at 29° from a": 1.98, "at 24° from c": 2.15}, "birefringence_at_long_wavelengths": 0.156, "birefringence_at_589_nm": 0.174, "abbe_number": 33, "onset_of_direct_absorption_at_1_per_μm_eV": 4.98, "onset_above_band_gap_eV": 0.38, "onset_of_direct_absorption_at_10_per_μm_eV": 5.31, "direct_absorption_at_589_nm_per_μm": 0, "efficiency_of_an_ideal_solar_cell_0.5_μm_thick_by_direct_absorption_percent": 0.0}, "structure": {"cell": {"a": 7.339, "b": 4.167, "c": 7.582, "beta": 94.96}, "sites": [["Ac", "4i", 0.1828, 0, 0.2094], ["C", "4i", 0.4632, 0, 0.5714], ["O", "4i", 0.1542, 0, 0.8801]], "relaxed_in": "r²SCAN", "starting_structure": "a guess, made by putting other elements into another crystal's structure, and relaxing or resizing it with learned potentials"}, "ground_state": {"method": "r²SCAN", "program": "dft", "energy_above_hull_meV_per_atom": 0, "magnetic_order": "none"}, "notes_on_the_results": {"notes": ["Every transition is moved up by 0.96 eV, which makes the least direct gap 4.60 eV, as in HSE06. That is also its band gap.", "The transition across r²SCAN's least direct gap, at the zone-boundary point k = (0, 0, 0.5), is forbidden or nearly so: its Kane energy 2|p|²/m is under 0.01 eV. The first transition at that point whose mean Kane energy is 1 eV or more lies 1.69 eV higher.", "Direct absorption that is under 1 per μm, but can still matter in a thick piece, begins at the least direct gap of 4.60 eV.", "Some polarisation reaches 1 per μm at 4.87 eV, and at 5.11 eV all of them do, a spread of 0.24 eV. The first polarisation lies at 16° from c and the last at 16° from a, 84° apart.", "Up to 12 eV, the mean ε₂, smoothed by 0.1 eV, has peaks of 1.5 at 5.5 eV, 6.3 at 6.6 eV and 6.5 at 9.8 eV.", "Spin–orbit coupling, which is left out, narrows the band gap by 0.09 eV, but hardly changes the least direct one.", "The onsets share the error of HSE06's gap. In our tests on crystals other than halides to which it gave 4 to 6 eV, HSE06 missed 14 measured band gaps by 0.4 eV on average, nearly always too narrow, and 28 edges of absorption by as much, either way."]}, "run_times": {"this_property": ["HSE06 single point with band energies (6 atoms, 50 k-points, bands at 10 k-points): 14 s on 16 vCPUs (AMD EPYC).", "r²SCAN single point with independent-particle optics, 2 runs (6 atoms, 147 k-points): 18 s (1 k-point for the optics, 37 empty bands) and 3.2 min (48 empty bands, k·p interpolation between the k-points) on 4 vCPUs.", "Together these used 18 vCPU-minutes."]}}